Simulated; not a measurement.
{"formula": "LaNi2SnSb", "space_group": "P4/nmm", "property": "Mössbauer parameters", "of": {"nucleus": "119Sn"}, "method": {"name": "r²SCAN", "program": "dft", "known_error": "In our tests its isomer shifts missed 27 measured ones by 0.12 mm/s on average, and its splittings were typically a quarter off, and too large for tin(II)."}, "notes": ["The parameters are for atoms at rest. Velocities are for the γ ray of 23.87 keV. The splitting has the sign of eQVzz, for the excited level's tabulated quadrupole moment Q of −132 mb (Stone, IAEA, INDC(NDS)-0833, 2021).", "The isomer shift is against CaSnO₃ or SnO₂, from the density at the nucleus by a straight line that is fitted to the measured shifts of 27 sites. How well it ranks similar crystals hasn't been tested.", "Spin–orbit coupling is left out, which can move the gradients at and beside Sn and Sb. In our tests it moved some heavy elements' by next to nothing, and Bi's in Bi₂Se₃ by over half."], "structure": {"origin_choice": 2, "cell": {"a": 4.42, "c": 10.278}, "sites": [["La", "2c", 0.25, 0.25, 0.2397], ["Ni", "2a", 0.75, 0.25, 0], ["Ni", "2c", 0.25, 0.25, 0.6293], ["Sn", "2b", 0.75, 0.25, 0.5], ["Sb", "2c", 0.25, 0.25, 0.8742]], "relaxed_in": "r²SCAN", "starting_structure": "a calculated one from the Open Quantum Materials Database"}, "values": {"sites": {"Sn": {"isomer_shift_mm_per_s": 1.69, "quadrupole_splitting_mm_per_s": 1.21, "Vzz_1e21_V_per_m2": -14.5, "asymmetry": 0, "Vzz_axis": "along c"}}}, "ground_state": {"method": "r²SCAN", "program": "dft", "energy_above_hull_meV_per_atom": 8, "magnetic_order": "none"}, "notes_on_the_results": {"notes": ["By Löwdin's projections, Sn's valence shell holds 1.38 s and 2.93 p electrons, of which the p orbital along the axis of Vzz holds 1.13 electrons, and the two across it 0.90 each on average. These counts move charge from anions to cations, so they compare only between sites with like neighbours, and to about 0.03 electron. In our tests such counts followed large changes of a gradient, but not always those of about 10%. In a few test crystals an s electron was worth about +3.6 mm/s of shift, and a p electron −0.4."]}, "run_times": {"this_property": ["r²SCAN single point with electric field gradients, 2 runs (10 atoms): 11 s (968 k-points) and 27 s (1,960 k-points) on 16 vCPUs (AMD EPYC).", "r²SCAN single point (10 atoms, 432 k-points): 37 s on 4 vCPUs (AMD EPYC).", "Together these used 13 vCPU-minutes."]}}